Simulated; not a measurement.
{"formula": "NiRhAuSn", "space_group": "F-43m", "property": "band gap", "method": {"name": "HSE06, without phonons or spin–orbit coupling", "program": "dft", "known_error": "In our tests HSE06 closed several narrow gaps, of up to 0.3 eV, and an optical one of 0.75 eV. A zero can also be false where the real crystal has a lower symmetry."}, "values": {"band_gap_eV": 0.0, "band_gap_with_spin_orbit_eV": null}, "structure": {"cell": {"a": 6.265}, "sites": [["Ni", "4a", 0, 0, 0], ["Rh", "4b", 0.5, 0.5, 0.5], ["Au", "4c", 0.25, 0.25, 0.25], ["Sn", "4d", 0.75, 0.75, 0.75]], "relaxed_in": "r²SCAN", "starting_structure": "a calculated one from the Open Quantum Materials Database"}, "ground_state": {"method": "r²SCAN", "program": "dft", "energy_above_hull_meV_per_atom": 126, "band_gap_eV": 0.0, "band_gap_with_spin_orbit_eV": 0.0, "magnetic_order": "none"}, "notes_on_the_results": {"notes": ["HSE06 with spin–orbit coupling wasn't run, since so plain a metal would have no gap with it either."]}, "run_times": {"this_property": ["HSE06 single point with band energies (4 atoms, 6×6×6 k-mesh, bands at 5 k-points): 10 s on 16 vCPUs (Intel Xeon)."]}}